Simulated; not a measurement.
{"formula": "BaCa2Al9", "space_group": "R-3m", "property": "orbital make-up of the electronic states", "method": {"name": "r²SCAN, with Löwdin's projections of the states", "program": "our DFT code", "known_error": "In our tests on 61 crystals, our DFT code and VASP agreed within 0.05 eV on a centre and 1 point on a share nine times in ten, but another choice of orbitals often changes a share by 10 to 60% of itself, and typically moves a centre by 0.1 eV, or by 0.3 for an early metal's d and 0.7 for a metal's p."}, "notes": ["Our DFT code projects the states on free atoms' orbitals, made orthogonal by Löwdin's method, and our own script averages over energy, so counts and shares are approximate.", "A shell's centre is the mean energy of the middle 80% of its filled states, over all its element's atoms, and its marks are the means around their 10% and 90% points. Its count includes its share of the bonds, so a formally empty shell has one too.", "Energies are from the Fermi level, and states are counted down to −17 eV. A shell may have gaps between its marks, so its centre is a mean and needn't be a level. Weight in a distant band can pull a mark far out, and the centre too.", "Densities of states are of both spins, and are converged to about 5%, except beside narrow peaks and in dips. Those at the Fermi level are averaged over about 0.1 eV, so beside a steep edge they take in its tail.", "The rest of the states lies in shells that aren't named, such as most elements' outer s, or in no orbital, as between the atoms. Most metals' empty p shells aren't projected on, so their neighbours' counts and shares take in part of that weight.", "The empty d shells of Ba and Ca are projected on for the shares, and not for the counts.", "The d shells of Ba and Ca are wide enough to take in part of the neighbours' states, so their weight at the Fermi level can be too high.", "These states are calculated without spin–orbit coupling, which would split Ba 5p."], "values": {"filled_shells": {"Ba 5p": {"electrons_per_atom": 5.9, "centre_eV": -13.47, "lower_mark_eV": -13.6, "upper_mark_eV": -11.4}, "Al 3p": {"electrons_per_atom": 2.4, "centre_eV": -3.18, "lower_mark_eV": -7.4, "upper_mark_eV": -0.6}}, "states_at_the_fermi_level_per_eV_per_atom": 0.46, "mean_states_per_eV_per_atom_in_ranges_from_the_fermi_level": {"−1.5 to 0 eV": 0.41, "−0.3 to 0 eV": 0.44, "0 to 0.3 eV": 0.48, "0 to 1.5 eV": 0.42}, "shares_at_the_fermi_level_percent": {"Al 3p": 54, "Ca 3d": 14, "Ba 5d": 10, "the rest": 22}, "states_at_the_fermi_level_per_eV_per_atom_of_its_element": {"Ba 5d": 0.55, "Ca 3d": 0.37, "Al 3p": 0.33}}, "structure": {"cell": {"a": 5.769, "c": 26.679}, "sites": [["Ba", "3a", 0, 0, 0], ["Ca", "6c", 0, 0, 0.1422], ["Al", "3b", 0, 0, 0.5], ["Al", "6c", 0, 0, 0.3358], ["Al", "18h", 0.1629, 0.8371, 0.2498]], "relaxed_in": "r²SCAN", "starting_structure": "a calculated one from the Alexandria database"}, "ground_state": {"method": "r²SCAN", "program": "our DFT code", "energy_above_hull_meV_per_atom": 41, "magnetic_order": "none"}, "notes_on_the_results": {"notes": ["Within 1.5 eV of the Fermi level the density of states, per eV and atom and averaged over about 0.1 eV, is highest (0.52) at the upper end of that range. Within 1.5 eV of the Fermi level it is lowest (0.30) at +0.45 eV."]}, "run_times": {"this_property": ["Our DFT code, r²SCAN single point with density of states, 2 runs (12 atoms, 7×7×7 k-mesh, 14×14×14 k-mesh for the density of states): 21 to 22 s each on 16 vCPUs (AMD EPYC).", "Of these, the runs added for the analysis of the shells (methods run: r²SCAN) used 5.6 vCPU-minutes.", "Of these, the runs added for the analysis of the Fermi level (methods run: r²SCAN) used 5.9 vCPU-minutes.", "A calculation may also rest on runs that weren't added for it."]}}